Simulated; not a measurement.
{"formula": "La2HfO5", "space_group": "Pnma", "property": "electronic permittivity and Born charges", "method": {"name": "HSE06 perturbation theory, with the ions held, on the structure from r²SCAN", "program": "dft", "known_error": "In our tests of HSE06 on 19 crystals without moments, the electronic permittivity was typically 2% from the measured one, and at worst 35% too low."}, "notes": ["The indices and the reflectance, at normal incidence, hold well below the gap and above the vibrations, and the polarisability is by Clausius and Mossotti's relation. A single permittivity is a mean over directions, and the single index and the reflectance follow from the mean electronic permittivity. The principal indices are listed lowest first, and the birefringence is their spread.", "Tensors have x along a and y in the plane of a and b, and a Born tensor is that of the atom at its site's listed position, with a row for each direction of the field. An element's sites are numbered in the structure's order.", "The structure's stability wasn't tested in HSE06.", "The values leave out spin–orbit coupling.", "The remaining notes are on the crystal's structure and ground state.", "The gap in r²SCAN is typically 20 to 30% too narrow, by our tests."], "caution": "Some of these results are doubtful; see the notes after them.", "values": {"electronic_permittivity": 3.91, "refractive_index": 1.98, "principal_refractive_indices": [1.971, 1.973, 1.987], "birefringence": 0.017, "reflectance_below_the_gap": 0.108, "electronic_polarisability_Å3_per_formula_unit": 14.6, "electronic_permittivity_tensor": [[3.89, 0, 0], [0, 3.95, 0], [0, 0, 3.88]], "born_charges_e": [{"site": "La1", "mean": 4.06, "tensor": [[3.8, 0, 0.24], [0, 4.44, 0], [0.21, 0, 3.95]]}, {"site": "La2", "mean": 4.14, "tensor": [[4.03, 0, -0.68], [0, 4.16, 0], [-0.68, 0, 4.24]]}, {"site": "Hf", "mean": 4.97, "tensor": [[5.32, 0, 0.21], [0, 4.78, 0], [0.18, 0, 4.79]]}, {"site": "O1", "mean": -2.52, "tensor": [[-2.39, 0, 0.87], [0, -2.19, 0], [0.85, 0, -2.97]]}, {"site": "O2", "mean": -2.68, "tensor": [[-2.91, 0, -0.34], [0, -2.55, 0], [-0.48, 0, -2.59]]}, {"site": "O3", "mean": -2.76, "tensor": [[-3.09, 0, -0.17], [0, -2.43, 0], [-0.06, 0, -2.76]]}, {"site": "O4", "mean": -2.56, "tensor": [[-1.81, 0, -0.28], [0, -3.92, 0], [-0.3, 0, -1.94]]}, {"site": "O5", "mean": -2.66, "tensor": [[-2.95, 0, 0.68], [0, -2.3, 0], [0.56, 0, -2.71]]}]}, "structure": {"cell": {"a": 7.744, "b": 3.899, "c": 16.476}, "sites": [["La", "4c", 0.1156, 0.25, 0.083], ["La", "4c", 0.1339, 0.25, 0.7433], ["Hf", "4c", 0.1211, 0.25, 0.4291], ["O", "4c", 0.2834, 0.25, 0.3322], ["O", "4c", 0.3486, 0.25, 0.498], ["O", "4c", 0.3942, 0.25, 0.6733], ["O", "4c", 0.4097, 0.25, 0.9657], ["O", "4c", 0.4112, 0.25, 0.151]], "relaxed_in": "r²SCAN", "starting_structure": "a calculated one from the Alexandria database"}, "ground_state": {"method": "r²SCAN", "program": "dft", "energy_above_hull_meV_per_atom": 27, "magnetic_order": "none"}, "notes_on_the_results": {"notes": ["Those differ slightly, which adds to the error of any difference between the runs, and can by itself fail a check.", "The field's k-mesh was a little too coarse. So HSE06's response is corrected by two thirds of the change that r²SCAN shows from that mesh to a converged one, since HSE06's electronic permittivity changed by about that share in our tests. Uncorrected, the mean electronic permittivity is 3.89.", "The remaining notes are on the crystal's structure and ground state.", "Learned potentials relaxed some other structures of this formula and put them higher, and DFT didn't calculate them, so one may still be lower."]}, "run_times": {"this_property": ["HSE06 single point (32 atoms, 6 k-points): 19 s on 16 vCPUs (AMD EPYC).", "HSE06 DFPT permittivity and Born charges with their ground state (32 atoms, 6 k-points): 20 min on 16 vCPUs (AMD EPYC).", "r²SCAN DFPT permittivity and Born charges with their ground state (32 atoms, 6 k-points): 2.0 min on 16 vCPUs (AMD EPYC).", "r²SCAN DFPT permittivity and Born charges with their ground state (32 atoms, 20 k-points, further k-points of its own for the field's response): 43 s on 16 vCPUs (AMD EPYC).", "Together these used 6.2 vCPU-hours."]}}